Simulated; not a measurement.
{"formula": "Ba2ZrW2N6", "space_group": "R-3m", "property": "relaxed structure and formation energy", "method": {"name": "r²SCAN", "program": "dft", "known_error": "On compounds other than oxides and halides in our tests, it missed measured formation enthalpies by 0.06 eV per atom and volumes by 1.6% on average. Its competing phases and elements may have used any of our builds. Put on one zero, their energies agreed within 0.13 meV per atom in nine of ten, but about one magnetic run in fifty ended in another state."}, "notes": ["The values with spin–orbit coupling rest on a further run, with no atom moved. All the others leave it out.", "The hull is built from a list of measured and predicted phases of these elements, in the same method. Most of those were relaxed by a learned potential and then loosely by DFT, which in a few left the potential's cell as it was.", "In our tests the cohesive energies of 22 transition metals missed by 0.4 eV per atom on average, and a compound carries its elements' errors in proportion.", "The formation energy is relative to bcc Ba, ω-Zr (lower in r²SCAN than its usual form), bcc W and N₂ molecules.", "Our list of phases has no other structure of this formula, so none was compared.", "The gap in r²SCAN is typically 20 to 30% too narrow, by our tests."], "values": {"formation_energy_eV_per_atom": -1.07, "energy_above_hull_meV_per_atom": 39, "cohesive_energy_eV_per_atom": 6.02, "band_gap_eV": 1.15, "gap_is_direct": false, "least_direct_gap_eV": 1.61, "density_g_per_cm3": 6.87, "volume_Å3_per_atom": 17.97, "magnetic_order": "none", "formation_energy_with_spin_orbit_eV_per_atom": -1.062, "band_gap_with_spin_orbit_eV": 1.14, "least_direct_gap_with_spin_orbit_eV": 1.59, "dimensions_of_bonding": 3, "is_polar": false, "nearest_neighbours_Å": {"W–N": 1.82, "Zr–N": 2.2, "Ba–N": 3.13}, "neighbours": {"Ba": "12 N (6 at 3.13, 3 at 3.31 and 3 at 3.72 Å) and 4 W (3 at 3.55 and 1 at 3.64 Å) [distorted BaN₁₂ cuboctahedron]", "Zr": "6 N at 2.20 Å [ZrN₆ octahedron]", "W": "3 N at 1.82 Å and 1 W at 2.67 Å [WN₃, with angles of 116°]", "N": "1 W at 1.82 Å, 1 Zr at 2.20 Å (W–N–Zr 155°) and 4 Ba (2 at 3.13, 1 at 3.31 and 1 at 3.72 Å)"}, "shortest_distances_of_other_pairs_Å": {"Zr–W": 3.93}, "lowest_mixture_of_other_formulas": [{"formula": "Ba2W2N5", "space_group": "C2/m", "share_of_atoms": 0.614, "formation_energy_eV_per_atom": -0.921, "structure_is_from": "Alexandria"}, {"formula": "Zr4N5", "space_group": "C2/m", "share_of_atoms": 0.204, "formation_energy_eV_per_atom": -1.844, "structure_is_from": "OQMD"}, {"formula": "Ba3WN4", "space_group": "Pbca", "share_of_atoms": 0.121, "formation_energy_eV_per_atom": -1.139, "structure_is_from": "the Materials Project"}, {"formula": "WN", "space_group": "Pm-3m", "share_of_atoms": 0.061, "formation_energy_eV_per_atom": -0.481, "structure_is_from": "OQMD"}], "energy_above_that_mixture_meV_per_atom": 39}, "structure": {"cell": {"a": 6.132, "c": 18.207}, "sites": [["Ba", "6c", 0, 0, 0.2268], ["Zr", "3a", 0, 0, 0], ["W", "6c", 0, 0, 0.4266], ["N", "18h", 0.1653, 0.8347, 0.0726]], "relaxed_in": "r²SCAN", "before_relaxation": {"source": "a calculated one from the Alexandria database", "space_group": "R-3m", "cell": {"a": 6.179, "c": 18.632}, "sites": [["Ba", "6c", 0, 0, 0.2329], ["Zr", "3a", 0, 0, 0], ["W", "6c", 0, 0, 0.4272], ["N", "18h", 0.1659, 0.8341, 0.0712]]}}, "notes_on_the_results": {"notes": ["DFT reaches this structure both by itself and after a learned potential has taken the relaxation's first steps. No distortion of lower symmetry was looked for, except any that an order of spins or orbitals brings, so the crystal may be unstable against one.", "Through its 12 N, Ba shares faces with 6 Ba, 4 Zr and 1 W, edges with 3 W, and corners with 12 Ba and 3 W. Through its 6 N, Zr shares faces with 8 Ba, and corners with 6 W. Through its 3 N, W shares a face with 1 Ba, edges with 3 Ba, and corners with 3 Ba and 3 Zr.", "No moments survive from a start with parallel spins.", "The band gap is indirect, from Γ to the zone-boundary point k = (0.5, 0, 0.5). The least direct gap lies at the zone-boundary point k = (0.5, 0, 0.5). Here k is in the reciprocal axes of the conventional cell."]}, "run_times": {"relaxation_and_ground_state": ["The learned potential PET-MAD, first guess at the structure, which DFT may not use (11 atoms): 15 s on 4 vCPUs (AMD EPYC).", "r²SCAN single point, 4 runs (11 atoms): from 6 s (50 k-points) to 10 s (4×4×4 k-mesh, spin-polarised) on 4 vCPUs (AMD EPYC), summing to 33 s.", "r²SCAN relaxation, 2 runs (11 atoms): 12 s (50 k-points, 7 steps) and 18 s (4×4×4 k-mesh, 6 steps) on 4 vCPUs (AMD EPYC).", "r²SCAN single point with band energies, 3 runs (11 atoms, 4×4×4 k-mesh): from 8 s (bands at 11 k-points) to 13 s (bands at 50 k-points) on 4 vCPUs (AMD EPYC), summing to 32 s.", "r²SCAN+SOC single point with band energies (11 atoms, 50 k-points, bands at 10 k-points): 6 s on 16 vCPUs (AMD EPYC).", "Together these used 8.9 vCPU-minutes."]}}